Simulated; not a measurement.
{"formula": "HgAu2O4", "space_group": "I4_1/a", "property": "band gap", "method": {"name": "HSE06, without phonons or spin–orbit coupling, but for the values that name the coupling", "program": "dft", "known_error": "In our one test on a compound with trivalent Cu, Ag or Au, the mixed-valent AgO, HSE06's gap was a few tenths of an eV narrower than the measured one, though it often overstates other metals' gaps between d levels."}, "notes": ["The change that spin–orbit coupling makes to the gap is from HSE06 made self-consistent with it."], "values": {"band_gap_eV": 2.12, "gap_type": "direct", "valence_top_at": "Γ", "conduction_bottom_at": "Γ", "least_direct_gap_eV": 2.12, "band_gap_with_spin_orbit_eV": 2.09, "least_direct_gap_with_spin_orbit_eV": 2.09}, "structure": {"origin_choice": 2, "cell": {"a": 6.021, "c": 10.221}, "sites": [["Hg", "4a", 0, 0.25, 0.125], ["Au", "8d", 0, 0, 0.5], ["O", "16f", 0.1642, 0.0404, 0.3312]], "relaxed_in": "r²SCAN", "starting_structure": "a guess, made by putting other elements into another crystal's structure, and relaxing or resizing it with learned potentials"}, "ground_state": {"method": "r²SCAN", "program": "dft", "energy_above_hull_meV_per_atom": 0, "band_gap_eV": 1.05, "band_gap_with_spin_orbit_eV": 1.03, "magnetic_order": "none"}, "notes_on_the_results": {"notes": ["In hindsight, the test on AgO probably shows no error of HSE06's."]}, "run_times": {"this_property": ["HSE06 single point with band energies (14 atoms, 75 k-points, bands at 2 k-points): 26 s on 16 vCPUs (Intel Xeon).", "HSE06 single point (14 atoms, 3×3×3 k-mesh): 8 s on 16 vCPUs (Intel Xeon).", "HSE06+SOC single point (14 atoms, 3×3×3 k-mesh): 1.9 min on 16 vCPUs (Intel Xeon).", "Together these used 39 vCPU-minutes."]}}